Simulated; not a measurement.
{"material": "CaPt2", "space_group": "P6_3/mmc (194)", "method": "Plane-wave PAW DFT in our DFT code, on a perfect, fully ordered crystal, which may really be disordered, or stable only at another pressure or temperature. The main method, r²SCAN, relaxed it at 0 K within its space group, and searched its primitive cell for a lower electronic or magnetic state. Its Fermi surface is in r²SCAN, PBEsol, LAK (the meta-GGA of Lebeda, Aschebrock and Kümmel), HSE06 and r²SCAN with spin–orbit coupling, all from that structure and any moments, with no further search. Spin–orbit coupling is left out unless it's named. The interpolated bands were cut into sheets at a row of energies, for a thermal mean at 295 K, and Chambers's formula was summed over the electrons' semiclassical orbits on them, without magnetic breakdown. Except in any section on phonons, the scattering isn't calculated. Every state is assumed to have either the same mean free path λ or the same relaxation time, whose size then cancels from the weak-field Hall coefficient.", "definitions": "The Hall tensor R is that of E = (R B) × J, and is negative for electrons. Its mean is a third of its trace. The Hall density is 1/|eR|, from that mean, and counts the carriers only for a single round pocket. ρλ is the resistivity times an equal path, and its mean is that of the mean conductivity. The Hall mobility is the size of the mean R over the mean resistivity, so in an anisotropic metal it mixes directions. It's left out where the anisotropy is extreme, or puts it above the mobility for every choice of axes. The ballistic conductance is per area of the named plane. x lies along a, y in the plane of a and b, and z at right angles to both.", "tests": "Our tests, as shares of a Hall tensor's largest component (or of 0.5e-10 m³/C, if that is more), for assumed scattering: in the main method, finer meshes and sheets moved about 4,000 metals' tensors at 0 K by a median 0.3%, about one in 100 by over 10%, and the worst by 56%. Our own sum over the triangles stands in for the orbits where the usual sheets failed, where ρλ differs over tenfold between directions, or where the tensors at 0 and 295 K lie very far apart. In PBEsol, VASP with BoltzTraP2 repeated 131 cells of up to 8 atoms within a median 2.5% for equal paths and 5% for equal times, though a tenth were over about 20% off, and the worst 73%. The finer settings moved the mean transverse magnetoresistance at 100 T nm by a median 0.3% of itself and up to 20%, where it's over 0.001%. HSE06's k-mesh is twice as coarse as the others', and neither it nor the phonons' meshes were tested.", "lab_check": "Our Hall coefficients missed their lab check, which was fixed beforehand for equal paths. In 15 nonmagnetic compounds at room temperature, two of them silicides and none an aluminide, the main method's differed from the measured ones by a median 59%, with one sign wrong, and 5 of 14 elements' signs were wrong too. For equal times the compounds' differed by 57%, with no sign wrong. With the phonons' own scattering they differed by 39%, with no sign wrong, in the 14 that gave a value. Most of the measurements are of films or were read off figures, and three doubtful ones were left out. Other studies of three of our worst misses, which we looked for only afterwards, differ from those used by up to tenfold and lie nearer to ours, so these figures may overstate our errors up to twofold.", "series": ["The Ca–Pt system: Hall coefficients", "Crystals in P6_3/mmc with 4 Ca and 2+6 X in the primitive cell: Hall coefficients"], "doubts": ["Some of these results are doubtful; see the notes after them."], "with_the_phonons'_scattering": "Its phonons weren't calculated, so its stability is unchecked too.", "Hall_coefficient_at_295_K_for_assumed_scattering_1e-10_m3_C": {"r²SCAN": {"equal_mean_free_paths": {"field along a": -5.46, "field along c": -2.28, "mean": -4.4}, "equal_relaxation_times": {"field along a": -7.75, "field along c": 3.82, "mean": -3.9}}, "PBEsol": {"equal_mean_free_paths": {"field along a": -5.43, "field along c": -2.37, "mean": -4.41}, "equal_relaxation_times": {"field along a": -6.87, "field along c": 2.83, "mean": -3.63}}, "LAK": {"equal_mean_free_paths": {"field along a": -5.73, "field along c": -2.32, "mean": -4.59}, "equal_relaxation_times": {"field along a": -8.24, "field along c": 4.18, "mean": -4.1}}, "HSE06": {"equal_mean_free_paths": {"field along a": -8.17, "field along c": -0.169, "mean": -5.5}, "equal_relaxation_times": {"field along a": -9.75, "field along c": 6.34, "mean": -4.39}}, "r²SCAN with spin–orbit coupling": {"equal_mean_free_paths": {"field along a": -8.51, "field along c": -3.96, "mean": -6.99}, "equal_relaxation_times": {"field along a": -6.59, "field along c": 6.32, "mean": -2.29}}}, "its_mean_for_equal_paths": {"sign": "All 5 methods with a value have it negative, though they share that assumption.", "range_across_methods_1e-10_m3_C": 2.59, "as_percent_of_their_mean_size": 50.0}, "from_that_mean": {"r²SCAN": {"sign": "as of electrons", "Hall_density_1e22_per_cm3": 1.42, "Hall_density_per_atom": 0.266, "Hall_mobility_for_each_nm_of_path_cm2_V_s": 2.08}, "PBEsol": {"sign": "as of electrons", "Hall_density_1e22_per_cm3": 1.42, "Hall_density_per_atom": 0.265, "Hall_mobility_for_each_nm_of_path_cm2_V_s": 2.2}, "LAK": {"sign": "as of electrons", "Hall_density_1e22_per_cm3": 1.36, "Hall_density_per_atom": 0.255, "Hall_mobility_for_each_nm_of_path_cm2_V_s": 2.13}, "HSE06": {"sign": "as of electrons", "Hall_density_1e22_per_cm3": 1.13, "Hall_density_per_atom": 0.213, "Hall_mobility_for_each_nm_of_path_cm2_V_s": 2.3}, "r²SCAN with spin–orbit coupling": {"sign": "as of electrons", "Hall_density_1e22_per_cm3": 0.893, "Hall_density_per_atom": 0.167, "Hall_mobility_for_each_nm_of_path_cm2_V_s": 2.8}}, "by_band_in_r²SCAN_for_equal_paths": {"about": "The bands near the Fermi level, upwards in energy, but for those with next to no part. Two that a screw axis sticks together on a face of the zone count as one.", "bands": [{"percent_of_the_conductivity": 0.0, "part_of_the_mean_Hall_coefficient_1e-10_m3_C": 0.011}, {"percent_of_the_conductivity": 1.6, "part_of_the_mean_Hall_coefficient_1e-10_m3_C": 0.556}, {"percent_of_the_conductivity": 38.5, "part_of_the_mean_Hall_coefficient_1e-10_m3_C": 4.75}, {"percent_of_the_conductivity": 59.9, "part_of_the_mean_Hall_coefficient_1e-10_m3_C": -9.72}]}, "magnetoresistance": {"about": "The rise of the resistivity in a field, in % and to no finer than 0.001, for equal paths. It depends only on the field times the path. A mean is over fields and currents along x, y and z. These values have no lab check.", "transverse_mean": {"r²SCAN": {"100 T nm": 2.5, "1000 T nm": 75.0}, "PBEsol": {"100 T nm": 2.8, "1000 T nm": 78.0}, "LAK": {"100 T nm": 2.5, "1000 T nm": 74.0}, "HSE06": {"100 T nm": 1.9, "1000 T nm": 59.0}, "r²SCAN with spin–orbit coupling": {"100 T nm": 2.3, "1000 T nm": 79.0}}, "longitudinal_mean": {"r²SCAN": {"100 T nm": 1.2, "1000 T nm": 17.0}, "PBEsol": {"100 T nm": 1.3, "1000 T nm": 19.0}, "LAK": {"100 T nm": 1.2, "1000 T nm": 16.0}, "HSE06": {"100 T nm": 0.82, "1000 T nm": 12.0}, "r²SCAN with spin–orbit coupling": {"100 T nm": 0.82, "1000 T nm": 14.0}}, "in_r²SCAN_at_100_T_nm": {"field along x": {"current along x": 1.0, "current along y": 1.7, "current along z": 3.3}, "field along y": {"current along x": 1.7, "current along y": 1.0, "current along z": 3.3}, "field along z": {"current along x": 2.6, "current along y": 2.6, "current along z": 1.6}}}, "Fermi_surface": {"r²SCAN": {"rho_lambda_1e-16_ohm_m2": {"along a": 20.0, "along c": 23.8, "mean": 21.1}, "mean_speed_1e5_m_s": 4.16, "ballistic_conductance_1e15_S_m2": {"(0001)": 0.32, "(10-10)": 0.354, "(11-20)": 0.368, "(10-11)": 0.359}}, "PBEsol": {"rho_lambda_1e-16_ohm_m2": {"along a": 19.2, "along c": 22.0, "mean": 20.0}, "mean_speed_1e5_m_s": 3.83, "ballistic_conductance_1e15_S_m2": {"(0001)": 0.341, "(10-10)": 0.368, "(11-20)": 0.385, "(10-11)": 0.377}}, "LAK": {"rho_lambda_1e-16_ohm_m2": {"along a": 20.3, "along c": 24.6, "mean": 21.6}, "mean_speed_1e5_m_s": 4.22, "ballistic_conductance_1e15_S_m2": {"(0001)": 0.31, "(10-10)": 0.348, "(11-20)": 0.361, "(10-11)": 0.352}}, "HSE06": {"rho_lambda_1e-16_ohm_m2": {"along a": 21.5, "along c": 30.9, "mean": 24.0}, "mean_speed_1e5_m_s": 5.19, "ballistic_conductance_1e15_S_m2": {"(0001)": 0.261, "(10-10)": 0.328, "(11-20)": 0.336, "(10-11)": 0.32}}, "r²SCAN with spin–orbit coupling": {"rho_lambda_1e-16_ohm_m2": {"along a": 22.8, "along c": 31.0, "mean": 25.0}, "mean_speed_1e5_m_s": 3.46, "ballistic_conductance_1e15_S_m2": {"(0001)": 0.25, "(10-10)": 0.309, "(11-20)": 0.315, "(10-11)": 0.307}}}, "at_0_K": {"Hall_coefficient_1e-10_m3_C": {"r²SCAN": {"equal_mean_free_paths": {"field along a": -5.22, "field along c": -2.27, "mean": -4.24}, "equal_relaxation_times": {"field along a": -7.57, "field along c": 3.71, "mean": -3.81}}}, "largest_change_of_a_component_with_finer_meshes_and_sheets_in_r²SCAN": {"equal_mean_free_paths": {"1e-10_m3_C": 0.008, "percent_of_the_largest_component": 0.1}, "equal_relaxation_times": {"1e-10_m3_C": 0.02, "percent_of_the_largest_component": 0.3}}}, "copper_calculated_likewise": {"Hall_coefficient_at_295_K_1e-10_m3_C": {"with_the_phonons'_scattering": {"r²SCAN": -0.399, "PBEsol": -0.389, "RPBE": -0.477}, "equal_mean_free_paths": {"r²SCAN": -0.357, "PBEsol": -0.358, "LAK": -0.35, "HSE06": -0.375}, "equal_relaxation_times": {"r²SCAN": -0.452, "PBEsol": -0.453, "LAK": -0.444, "HSE06": -0.472}}, "transverse_magnetoresistance_at_100_T_nm_percent": {"r²SCAN": 0.027, "PBEsol": 0.027, "LAK": 0.027, "HSE06": 0.028}}, "structure_in_r²SCAN": {"conventional_cell": {"lengths_A": [5.3966, 5.3966, 8.9177], "angles_deg": [90.0, 90.0, 120.0]}, "primitive_vectors_A": [[5.3966, 0.0, 0.0], [-2.6983, 4.6736, 0.0], [0.0, 0.0, 8.9177]], "fractional_sites": [["Ca", 0.3333, 0.6667, 0.0652], ["Ca", 0.6667, 0.3333, 0.5652], ["Ca", 0.6667, 0.3333, 0.9348], ["Ca", 0.3333, 0.6667, 0.4348], ["Pt", 0.0, 0.0, 0.0], ["Pt", 0.0, 0.0, 0.5], ["Pt", 0.8312, 0.6624, 0.25], ["Pt", 0.3376, 0.1688, 0.25], ["Pt", 0.8312, 0.1688, 0.25], ["Pt", 0.1688, 0.3376, 0.75], ["Pt", 0.6624, 0.8312, 0.75], ["Pt", 0.1688, 0.8312, 0.75]]}, "notes_on_the_results": {"doubts": ["In HSE06 the program warned of a possible lower state, with a gap or unpaired spins, though true metals can get that warning too. None was searched for.", "For a field along at least one axis, the Hall coefficient's sign depends on the scattering."]}, "run_times": ["r²SCAN relaxation of the crystal, with a search for lower electronic states, in our DFT code (12 atoms): 211 s on 32 vCPUs (Intel Xeon).", "r²SCAN Fermi sheets at 295 K, with their orbits in a magnetic field, in our DFT code (12 atoms): 210 s on 16 vCPUs (AMD EPYC).", "r²SCAN Fermi sheets at 0 K, with their orbits in a magnetic field, in our DFT code, 2 runs (12 atoms): 41 to 65 s each on 16 vCPUs (Intel Xeon).", "PBEsol Fermi sheets at 295 K, with their orbits in a magnetic field, in our DFT code (12 atoms): 203 s on 16 vCPUs (Intel Xeon).", "LAK Fermi sheets at 295 K, with their orbits in a magnetic field, in our DFT code (12 atoms): 183 s on 16 vCPUs (Intel Xeon).", "HSE06 Fermi sheets at 295 K, with their orbits in a magnetic field, in our DFT code (12 atoms): 213 s on 16 vCPUs (Intel Xeon).", "r²SCAN with spin–orbit coupling Fermi sheets at 295 K, with their orbits in a magnetic field, in our DFT code (12 atoms): 264 s on 16 vCPUs (Intel Xeon)."]}